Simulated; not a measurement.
{"formula": "Zr6NiSn2H10", "space_group": "P-62c", "property": "Mössbauer parameters", "of": {"nucleus": "119Sn"}, "method": {"name": "r²SCAN", "program": "dft", "known_error": "In our tests its isomer shifts missed 27 measured ones by 0.12 mm/s on average, and its splittings were typically a quarter off, and too large for tin(II)."}, "notes": ["The parameters are for atoms at rest. Velocities are for the γ ray of 23.87 keV. The splitting has the sign of eQVzz, for the excited level's tabulated quadrupole moment Q of −132 mb (Stone, IAEA, INDC(NDS)-0833, 2021).", "The isomer shift is against CaSnO₃ or SnO₂, from the density at the nucleus by a straight line that is fitted to the measured shifts of 27 sites. How well it ranks similar crystals hasn't been tested.", "Spin–orbit coupling is left out, which can move the gradients at and beside Sn. In our tests it moved some heavy elements' by next to nothing, and Bi's in Bi₂Se₃ by over half."], "values": {"sites": {"Sn": {"isomer_shift_mm_per_s": 1.71, "quadrupole_splitting_mm_per_s": -0.93, "Vzz_1e21_V_per_m2": 11.2, "asymmetry": 0, "Vzz_axis": "along c (towards a neighbouring Sn)"}}}, "structure": {"cell": {"a": 8.138, "c": 7.321}, "sites": [["Zr", "6g", 0.2579, 0, 0], ["Zr", "6h", 0.0486, 0.6328, 0.25], ["Ni", "2b", 0, 0, 0.25], ["Sn", "4f", "1/3", "2/3", 0.5408], ["H", "2a", 0, 0, 0], ["H", "6g", 0.7269, 0, 0], ["H", "6h", 0.1032, 0.4014, 0.25], ["H", "6h", 0.2366, 0.1173, 0.25]], "relaxed_in": "r²SCAN", "starting_structure": "a calculated one from the Materials Project"}, "ground_state": {"method": "r²SCAN", "program": "dft", "energy_above_hull_meV_per_atom": 102, "magnetic_order": "none"}, "notes_on_the_results": {"notes": ["By Löwdin's projections, Sn's valence shell holds 1.34 s and 3.04 p electrons, of which the p orbital along the axis of Vzz holds 0.91 electrons, and the two across it 1.07 each on average. These counts move charge from anions to cations, so they compare only between sites with like neighbours, and to about 0.03 electron. In our tests an imbalance of under 0.2 electron followed the gradient poorly. In a few test crystals an s electron was worth about +3.6 mm/s of shift, and a p electron −0.4."]}, "run_times": {"this_property": ["r²SCAN single point with electric field gradients, 2 runs (38 atoms): 22 s (150 k-points) and 32 s (7×7×7 k-mesh) on 16 vCPUs (AMD EPYC).", "r²SCAN single point (38 atoms, 252 k-points): 48 s on 16 vCPUs (AMD EPYC).", "Together these used 27 vCPU-minutes."]}}